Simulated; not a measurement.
{"formula": "Zr2Ti3Ir", "space_group": "P6_3/mmc", "property": "Mössbauer parameters", "of": {"nucleus": "193Ir"}, "method": {"name": "r²SCAN", "program": "dft", "known_error": "These runs use's own PAW data, which differ from the ground state's."}, "notes": ["Spin–orbit coupling is left out, which can move the gradients at and beside Ir. In our tests it moved some heavy elements' by next to nothing, and Bi's in Bi₂Se₃ by over half."], "values": {"sites": {"Ir": {"isomer_shift_mm_per_s": 2.39, "quadrupole_splitting_mm_per_s": 4.1, "Vzz_1e21_V_per_m2": 26.6, "asymmetry": 0, "Vzz_axis": "along c"}}}, "structure": {"cell": {"a": 5.603, "c": 8.095}, "sites": [["Zr", "4f", "1/3", "2/3", 0.0649], ["Ti", "6h", 0.8314, 0.6628, 0.25], ["Ir", "2a", 0, 0, 0]], "relaxed_in": "r²SCAN", "starting_structure": "a guess, made by putting other elements into another crystal's structure, and relaxing or resizing it with learned potentials"}, "ground_state": {"method": "r²SCAN", "program": "dft", "energy_above_hull_meV_per_atom": 13, "magnetic_order": "none"}, "notes_on_the_results": {"notes": ["The parameters are for atoms at rest. Velocities are for the γ ray of 73 keV. The splitting has the sign of eQVzz, for the ground level's tabulated quadrupole moment Q of +751 mb (Stone, IAEA, INDC(NDS)-0833, 2021).", "By Löwdin's projections in the DFT code, Ir's d orbitals hold 7.99 electrons, and dxy + dx²−y² − (dxz + dyz)/2 − dz² is −0.05, with z along the axis of Vzz. These counts move charge from anions to cations, so they compare only between sites with like neighbours, and to about 0.03 electron. A positive imbalance makes Vzz more positive, but uneven p orbitals, which aren't counted, often outweigh it.", "The isomer shift is against Ir metal, from the density at the nucleus by a straight line that is fitted to the measured shifts of 7 sites. So few sites make the known error itself unsure, and five of them are complex ions, which we calculated in salts of our own choice.", "The remaining notes are on the crystal's structure and ground state.", "The crystal lies 13 meV per atom above another structure of this formula, one built by analogy with a form of Zr₂V₃Ir, in space group R-3m."]}, "run_times": {"this_property": ["r²SCAN single point with electric field gradients (12 atoms, 1,152 k-points): 81 s on 4 vCPUs (Intel Xeon).", "r²SCAN single point with electric field gradients on a coarser k-mesh as a check (12 atoms, 486 k-points): 29 s on 4 vCPUs (Intel Xeon).", "r²SCAN single point (12 atoms, 486 k-points): 40 s on 4 vCPUs (Intel Xeon).", "Together these used 10 vCPU-minutes."]}}